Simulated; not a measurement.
{"subject": "Diffusion of one Mo adatom on bare α-Al₂O₃(0001)", "series": ["Adatoms on bare α-Al₂O₃(0001), in which the adatom changes", "Mo adatoms on bare faces of compounds and semiconductors, in which the substrate changes"], "substrate": "The cell has Al₅₆O₈₄ and one adatom, in 12.58 × 12.58 Å at 120°, and is 22.3 Å high. The slab was cut from the bulk crystal, with 4 Al–O₃–Al layers, of which the lowest is held. Its back is bare. Its lattice constants are r²SCAN+rVV10's. The clean slab was relaxed in each semilocal method, also from one random shake, which found nothing lower by over 0.02 eV.", "method": {"r²SCAN+rVV10": "Plane-wave PAW in the DFT code, with a cutoff of 570 eV (the middle of a smooth one), 2 × 2 k-points centred on Γ, Gaussian smearing of 0.01 eV extrapolated to zero, and a dipole correction. Spin is collinear, with a free moment. Each site and saddle is converged to 0.03 eV/Å on DFT's own forces, and each saddle's DFT curvature along its path is negative or nearly zero, unless a doubt says otherwise. Forces had an SCF tolerance of 1e-6 eV an atom, which is looser than the default. Each energy had the default, and the program's search for lower electronic states.", "rev-vdW-DF2": "Converged in the same way in the same cell, with a cutoff of 510 eV. r²SCAN+rVV10's points didn't give its barriers, so it had a search of its own, from those paths.", "PBEsol": "Converged in the same way in the same cell, with a cutoff of 510 eV. r²SCAN+rVV10's points didn't give its barriers, so it had a search of its own, from those paths.", "HSE06+D3(BJ)": "Single points on r²SCAN+rVV10's structures, at 510 eV, with the search for lower electronic states. D3 has its published weights, under which its coefficients can jump along a path, so the barriers are HSE06's without it. Only each route's highest saddle was repeated.", "search": "The learned potential PET-MAD-S v1.6.0 and then PET-OMat-S v1.0.0, corrected to this case's 354 r²SCAN+rVV10 points, proposed the structures. From 11 unlike places it found 9 sites and traced 20 paths between sites. Exchange with the surface's atoms isn't covered. Every energy here is DFT's, but which sites a saddle joins, and the stability of each point in other directions, rest on that corrected potential. Its last rounds also let routes stop at minima beneath the surface that lie above the lowest site, and those then count among its sites.", "left_out": "The energies have no zero-point or thermal part, and no spin–orbit coupling. The cell is neutral, and the surface has no defects but those named."}, "known_errors": ["Against 87 measured barriers on flat faces, mostly of metals, r²SCAN+rVV10's median error is 26% (0.08 eV), more often too high than too low, which misses our mark of 20%. Between cases that share an adatom or a substrate and differ by over 0.1 eV, it has the right order in 169 of 186 pairs, with a mean error of 47% of the mean difference. The measurements have errors too, and those of different laboratories sometimes differ severalfold. Only 9 of them aren't on metals (Ge(001), Si(001), TiO2(110), graphene), and there the median error is 31% (0.09 eV), or 26% in PBEsol.", "Against 26 measured adsorption energies of metal atoms, nearly all on metals, r²SCAN+rVV10's median error is 26% (0.53 eV; always guessing the measured median gives 15%), and it binds too strongly in 21. That misses our mark of 10%.", "A harder search from other starts, begun on another potential, was made for 19 random cases of this sort (4 slower ones, on the less symmetric faces above all, had not ended, and may do worse). It changed 1 of 18 barriers by over 0.03 eV (+0.12 eV), and 3 more had a value in only one of the searches. Rearranged structures are only met by chance, and it met one over 0.1 eV below the usual search's lowest in 4 of those cases. In one its lowest site was 0.1 eV (3%) lower.", "Thicker or wider slabs of this sort weren't tried with an adatom."], "meanings": "An adsorption energy is from the clean slab and the free atom, and is negative where the atom binds. A barrier for hopping is the highest saddle on the lowest route that was found from the adatom's lowest site to a copy of it, less that site's energy. A structure counts as rearranged, and not as a site, if an atom of the slab has left its place, or if the adatom lies over 2 Å below where it would touch the slab from above (by covalent radii).", "doubts": ["Some of these results are doubtful; see the notes after them."], "energies_eV": {"barrier for hopping, in the easiest direction": {"r²SCAN+rVV10": 0.563, "PBEsol": 0.757, "HSE06": 0.522}, "adsorption energy": {"r²SCAN+rVV10": -1.282, "rev-vdW-DF2": -1.607, "PBEsol": -1.594, "HSE06+D3(BJ)": -1.338}}, "not_found": ["rev-vdW-DF2 has no barrier for hopping in the easiest direction, as it didn't converge on a saddle at the top of the path."], "agreement_between_methods": ["The barrier for hopping spans 0.235 eV among these 3 methods, or 38% of their mean size.", "The adsorption energy spans 0.325 eV among these 4 methods, or 22% of their mean size.", "They agree on the sign of each energy that more than one of them gives."], "rates_per_second": {"about": "At 25, 100, 250 and 400 °C, for crossing one copy of that saddle from the site that its barrier counts from, by transition-state theory with no tunnelling or recrossing. Every method takes r²SCAN+rVV10's prefactors, which treat the adatom alone, on a held slab, as a quantum harmonic oscillator. The prefactors haven't been checked against measurements, and an error of 0.1 eV in a barrier changes a rate 49-fold at 25 °C and 5.6-fold at 400 °C.", "hopping, in the easiest direction": {"prefactor": "2.8e13, 2.8e13, 2.7e13, 2.7e13 (from vibrations of 3.5, 4.3 and 6.6 THz at the site, and 1.4 and 2.6 THz across the saddle)", "r²SCAN+rVV10": "8.6e3, 6.9e5, 1.0e8, 1.6e9", "PBEsol": "4.5e0, 1.7e3, 1.4e6, 5.8e7", "HSE06": "4.3e4, 2.5e6, 2.5e8, 3.3e9", "fastest_over_slowest": "9.4e3, 1.5e3, 1.8e2, 57"}}, "routes_in_r²SCAN+rVV10": {"barrier for hopping, in the easiest direction": "Routes of this height span the whole plane. On the corrected potential one of them has 5 moves, of 0.5, 3.4, 0.3, 0.2 and 0.7 Å, and advances by (-0.9, 4.7) Å. A move of under 0.3 Å is the surface's own rearrangement, such as a dimer's flip."}, "sites_and_saddles_in_r²SCAN+rVV10": {"lowest site": {"nearest_neighbours_A": "1 O at 2.04, 1 O at 2.18, 1 O at 2.46, 1 Al at 2.67, 1 Al at 2.91, 1 Al at 2.96", "height_over_the_clean_slab's_outermost_atom_A": 1.46, "most_displaced_atom_of_the_slab": "Al, by 0.51 Å", "adatom's_Bader_charge_e": 0.51, "adatom's_Hirshfeld_moment_muB": 3.47, "cell's_moment_muB": 4.0, "highest_filled_and_lowest_empty_level_at_the_sampled_k_points_from_the_vacuum_eV": {"r²SCAN+rVV10": [-4.44, -2.96], "HSE06+D3(BJ)": [-4.69, -2.55]}, "atoms_around_the_adatom_A": "Mo 0.00 0.00 0.00; O -0.49 1.14 -1.62; O 1.15 -0.81 -1.67; O -1.36 -1.25 -1.63; Al 2.47 0.24 -0.98; Al -2.07 1.76 -1.05; Al -0.24 -0.33 -2.94; O 2.19 1.80 -1.68; Al 0.69 2.26 -2.51; Al -1.17 -2.94 -1.97; O -3.30 0.71 -1.61; Al 1.58 -2.40 -2.46; O 0.43 -3.49 -1.64; Al -2.93 -0.81 -2.44; O 0.92 0.82 -3.81; O 0.26 3.75 -1.60"}, "saddle of the hop": {"energy_over_the_lowest_site_eV": 0.563, "nearest_neighbours_A": "1 O at 2.52, 1 O at 2.60, 1 O at 2.64, 1 Al at 3.03, 1 Al at 3.07, 1 Al at 3.35, 1 Al at 3.41", "height_over_the_clean_slab's_outermost_atom_A": 1.93, "most_displaced_atom_of_the_slab": "Al, by 0.25 Å", "adatom's_Bader_charge_e": 0.2, "adatom's_Hirshfeld_moment_muB": 5.18, "cell's_moment_muB": 6.0, "highest_filled_and_lowest_empty_level_at_the_sampled_k_points_from_the_vacuum_eV": {"r²SCAN+rVV10": [-4.05, -2.75], "HSE06+D3(BJ)": [-4.16, -2.56]}, "adatom's_rough_share_of_the_motion_along_the_path": 0.73, "atoms_around_the_adatom_A": "Mo 0.00 0.00 0.00; O 1.36 -0.33 -2.09; O -1.25 -0.98 -2.06; O -0.52 1.60 -2.04; Al -0.14 0.10 -3.02; Al 1.65 -1.97 -1.67; Al 0.76 2.70 -1.83; Al -2.85 -0.41 -1.83; O 0.37 -3.02 -2.08; O 2.32 2.10 -2.08; O -3.11 1.24 -2.07; Al 2.56 0.62 -3.23"}, "other site 1": {"energy_over_the_lowest_site_eV": 0.052, "nearest_neighbours_A": "1 O at 2.05, 1 O at 2.58, 1 Al at 2.60", "height_over_the_clean_slab's_outermost_atom_A": 1.68, "most_displaced_atom_of_the_slab": "Al, by 0.57 Å", "adatom's_Bader_charge_e": 0.35, "adatom's_Hirshfeld_moment_muB": 3.89, "cell's_moment_muB": 4.0, "highest_filled_and_lowest_empty_level_at_the_sampled_k_points_from_the_vacuum_eV": {"r²SCAN+rVV10": [-4.08, -2.64]}, "atoms_around_the_adatom_A": "Mo 0.00 0.00 0.00; O -0.32 0.74 -1.88; O 1.33 -1.24 -1.83; Al -1.91 1.36 -1.11; O -1.20 -1.66 -1.82; Al -0.07 -0.75 -3.06; O 2.35 1.42 -1.86; Al 0.84 1.88 -2.70; Al 2.69 -0.23 -2.24; O -3.10 0.32 -1.87; O 0.45 3.38 -1.81; Al -0.96 -3.34 -1.71; Al -2.74 -1.21 -2.68; O -2.11 2.94 -1.83; O 1.17 0.37 -3.96"}, "other site 2": {"energy_over_the_lowest_site_eV": 0.056, "nearest_neighbours_A": "1 O at 2.05, 1 O at 2.55, 1 O at 2.56, 1 Al at 2.60", "height_over_the_clean_slab's_outermost_atom_A": 1.66, "most_displaced_atom_of_the_slab": "Al, by 0.54 Å", "adatom's_Bader_charge_e": 0.29, "adatom's_Hirshfeld_moment_muB": 3.78, "cell's_moment_muB": 4.0, "highest_filled_and_lowest_empty_level_at_the_sampled_k_points_from_the_vacuum_eV": {"r²SCAN+rVV10": [-4.22, -2.8]}, "atoms_around_the_adatom_A": "Mo 0.00 0.00 0.00; O -0.19 0.88 -1.84; O 1.45 -1.11 -1.78; O -1.07 -1.50 -1.78; Al -1.79 1.51 -1.12; Al 0.06 -0.58 -3.07; Al 2.79 -0.06 -1.57; O 2.47 1.58 -1.82; Al 0.96 2.01 -2.69; O -2.99 0.47 -1.84; Al -0.84 -3.19 -1.82; Al -2.62 -1.06 -2.65; O 0.57 3.51 -1.79; O -1.99 3.09 -1.80; O 1.25 0.55 -3.97"}, "other site 3": {"energy_over_the_lowest_site_eV": 0.181, "nearest_neighbours_A": "1 O at 2.10, 1 O at 2.51, 1 Al at 2.68", "height_over_the_clean_slab's_outermost_atom_A": 1.73, "most_displaced_atom_of_the_slab": "Al, by 0.60 Å", "adatom's_Bader_charge_e": 0.37, "adatom's_Hirshfeld_moment_muB": 4.0, "cell's_moment_muB": 4.0, "highest_filled_and_lowest_empty_level_at_the_sampled_k_points_from_the_vacuum_eV": {"r²SCAN+rVV10": [-4.07, -2.81]}, "atoms_around_the_adatom_A": "Mo 0.00 0.00 0.00; O -0.54 0.85 -1.84; O 1.11 -1.11 -1.96; Al 2.39 -0.08 -1.22; O -1.46 -1.54 -1.87; Al -0.26 -0.64 -3.11; O 2.14 1.51 -1.93; Al 0.65 1.96 -2.73; Al -2.12 1.49 -2.33; Al -1.21 -3.21 -1.74; O -3.39 0.41 -1.91; O 0.20 3.49 -1.87; Al 1.50 -2.67 -2.74; O 0.85 0.54 -4.07"}}, "in_the_other_searches": {"rev-vdW-DF2": {"lowest site": {"nearest_neighbours_A": "1 O at 2.03, 1 O at 2.10, 1 O at 2.32, 1 Al at 2.62, 1 Al at 2.90, 1 Al at 2.92", "size_of_the_adatom's_moment_muB": 2.1}}, "PBEsol": {"lowest site": {"nearest_neighbours_A": "1 O at 2.01, 1 O at 2.14, 1 O at 2.38, 1 Al at 2.64, 1 Al at 2.86, 1 Al at 2.92", "size_of_the_adatom's_moment_muB": 3.2}, "saddle of the easiest hop": {"nearest_neighbours_A": "1 O at 2.28, 1 O at 2.32, 1 Al at 2.55, 1 O at 2.86, 1 Al at 2.91", "size_of_the_adatom's_moment_muB": 3.8}}}, "clean_surface": {"band_edges_on_a_Γ_centred_3x3_mesh_from_the_vacuum_eV": {"r²SCAN+rVV10": [-6.64, -1.28], "HSE06+D3(BJ)": [-7.36, -1.19]}, "the_same_at_the_k_points_of_the_adatom's_runs,_which_can_miss_the_edges": {"r²SCAN+rVV10": [-6.65, -1.28], "HSE06+D3(BJ)": [-7.36, -1.19]}}, "free_atom": {"moment_muB": {"r²SCAN+rVV10": 6.0, "rev-vdW-DF2": 6.0, "PBEsol": 6.0, "HSE06+D3(BJ)": 6.0}}, "notes_on_the_results": {"doubts": ["The search in r²SCAN+rVV10 ended with a site or path that DFT hadn't converged and that might change a barrier.", "In r²SCAN+rVV10 and HSE06+D3(BJ) the spin differs between a site and its saddle. The barrier assumes that it changes freely, and a crossing of the two states elsewhere on the path could lie higher.", "The methods give the adatom unlike spins at its lowest site, with 3.5 μB in r²SCAN+rVV10, 2.1 μB in rev-vdW-DF2, 3.2 μB in PBEsol and 3.5 μB in HSE06+D3(BJ)."]}, "run_times": ["r²SCAN+rVV10 relaxation of a clean slab (140 atoms): 122 s on 16 vCPUs (AMD EPYC).", "search for sites and paths on the learned potential PET-MAD-S v1.6.0 (141 atoms): 1,592 s on 8 vCPUs (AMD EPYC).", "r²SCAN+rVV10 single points that steer the search in the DFT code, 42 runs (141 atoms): 179 to 612 s each on 16 vCPUs (AMD EPYC, Intel Xeon).", "search for sites and paths on the learned potential PET-OMat-S v1.0.0, corrected to the DFT points so far, 3 runs (141 atoms): 5,798 to 16,167 s each on 8 vCPUs (AMD EPYC).", "r²SCAN+rVV10 points that settle a minimum, and its search for lower states, in the DFT code, 6 runs (141 atoms): 541 to 2,465 s each on 16 vCPUs (AMD EPYC, Intel Xeon).", "r²SCAN+rVV10 points that settle a saddle, and its search for lower states, in the DFT code, 26 runs (141 atoms): 342 to 10,459 s each on 16 vCPUs (AMD EPYC, AMD EPYC 9755, Intel Xeon, Intel Xeon 6975P-C, Intel Xeon Platinum 8375C, Intel Xeon Platinum 8488C).", "search for sites and paths on the learned potential PET-OMat-S v1.0.0, corrected to the DFT points so far, 38 runs (141 atoms): 368 to 20,173 s each on 16 vCPUs (AMD EPYC, Intel Xeon).", "r²SCAN+rVV10 single point of a clean slab, with the search for lower states, in the DFT code (140 atoms): 86 s on 16 vCPUs (AMD EPYC).", "r²SCAN+rVV10 states of a free atom in the DFT code (1 atoms): 34 s on 8 vCPUs (AMD EPYC).", "r²SCAN+rVV10 single point of a clean slab, for its band edges, in the DFT code (140 atoms): 7 s on one H200.", "r²SCAN+rVV10 single points for the adatom's vibrations in the DFT code, 2 runs (141 atoms): 507 to 542 s each on 16 vCPUs (AMD EPYC 9755, Intel Xeon 6975P-C).", "rev-vdW-DF2 relaxation of a clean slab, 2 runs (140 atoms): 38 to 156 s each on 16 vCPUs (AMD EPYC).", "rev-vdW-DF2 single point of a clean slab, with the search for lower states, in the DFT code (140 atoms): 111 s on 16 vCPUs (AMD EPYC).", "rev-vdW-DF2 states of a free atom in the DFT code (1 atoms): 24 s on 8 vCPUs (AMD EPYC).", "rev-vdW-DF2 points that settle a minimum, and its search for lower states, in the DFT code, 4 runs (141 atoms): 425 to 2,019 s each on 16 vCPUs (AMD EPYC 9755, Intel Xeon, Intel Xeon 6975P-C).", "rev-vdW-DF2 points that settle a saddle, and its search for lower states, in the DFT code, 3 runs (141 atoms): 355 to 3,972 s each on 16 vCPUs (AMD EPYC 9755, Intel Xeon 6975P-C).", "rev-vdW-DF2 single points that steer the search in the DFT code, 13 runs (141 atoms): 141 to 351 s each on 16 vCPUs (AMD EPYC 9755, Intel Xeon 6975P-C, Intel Xeon Platinum 8488C).", "rev-vdW-DF2 single points that steer the search in the DFT code, 17 runs (141 atoms): 12 to 33 s each on one H100.", "rev-vdW-DF2 points that settle a saddle, and its search for lower states, in the DFT code, 19 runs (141 atoms): 38 to 338 s each on one H100.", "rev-vdW-DF2 points that settle a minimum, and its search for lower states, in the DFT code (141 atoms): 61 s on one H100.", "PBEsol relaxation of a clean slab, 2 runs (140 atoms): 20 to 128 s each on 16 vCPUs (AMD EPYC).", "PBEsol single point of a clean slab, with the search for lower states, in the DFT code (140 atoms): 84 s on 16 vCPUs (AMD EPYC).", "PBEsol states of a free atom in the DFT code (1 atoms): 13 s on 8 vCPUs (AMD EPYC).", "PBEsol points that settle a minimum, and its search for lower states, in the DFT code, 3 runs (141 atoms): 351 to 905 s each on 16 vCPUs (AMD EPYC 9755, Intel Xeon).", "PBEsol points that settle a saddle, and its search for lower states, in the DFT code (141 atoms): 700 s on 16 vCPUs (Intel Xeon 6975P-C).", "PBEsol single points that steer the search in the DFT code, 9 runs (141 atoms): 189 to 273 s each on 16 vCPUs (AMD EPYC 9755, Intel Xeon 6975P-C, Intel Xeon Platinum 8488C).", "PBEsol single points that steer the search in the DFT code, 14 runs (141 atoms): 13 to 21 s each on one H100.", "PBEsol points that settle a minimum, and its search for lower states, in the DFT code (141 atoms): 67 s on one H100.", "PBEsol points that settle a saddle, and its search for lower states, in the DFT code, 15 runs (141 atoms): 35 to 193 s each on one H100.", "HSE06+D3(BJ) single point of a clean slab, with the search for lower states, in the DFT code (140 atoms): 36 s on one H200.", "HSE06+D3(BJ) states of a free atom in the DFT code (1 atoms): 25 s on 8 vCPUs (AMD EPYC).", "HSE06+D3(BJ) single point of a clean slab, for its band edges, in the DFT code (140 atoms): 9 s on one H200.", "HSE06+D3(BJ) single points, with the search for lower states, in the DFT code (141 atoms): 96 s on one H100."]}